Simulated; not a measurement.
{"formula": "ScTiIn", "space_group": "Cmcm", "property": "plasma frequency and Fermi velocity", "method": {"name": "r²SCAN", "program": "The DFT code and BoltzTraP2 26.3.1", "known_error": "In our tests on 28 metals, its plasma frequencies missed the measured ones by 13% in the median and were mostly too high, most of all in the magnets Fe and FeSn, at 1.7 and 2.6 times the measured."}, "notes": ["BoltzTraP2 interpolated the bands from 1696 irreducible k-points. The sums over the Fermi surface are at 300 K, without spin–orbit coupling. The plasma frequency is Drude's, unscreened. All electrons are taken to have one mean free path λ, which isn't calculated. Correlations that make electrons heavier are left out.", "These are the figures of the magnetic order that is given, and can change much with that order.", "The remaining notes are on the crystal's structure and ground state.", "A non-collinear magnetic order, of which none was calculated, may be lower.", "r²SCAN can give a metal moments that are too large, or that the real one lacks, and can choose the wrong order."], "caution": "The crystal's structure or ground state is in some doubt; see the notes after the results.", "structure": {"cell": {"a": 3.426, "b": 15.218, "c": 4.809}, "sites": [["Sc", "4c", 0, 0.0759, 0.25], ["Ti", "4c", 0, 0.7388, 0.25], ["In", "4c", 0, 0.3924, 0.25]], "relaxed_in": "r²SCAN", "starting_structure": "a calculated one from the Alexandria database"}, "values": {"plasma_frequency_eV": 1.79, "rms_fermi_velocity_1e5_m_per_s": 2.31, "resistivity_times_mean_free_path_1e-16_ohm_m2": 39.8, "lowest_plasma_frequency_eV": 1.43, "highest_plasma_frequency_eV": 2.24, "resistivity_times_mean_free_path_along_best_axis_1e-16_ohm_m2": 29.5, "resistivity_times_mean_free_path_along_worst_axis_1e-16_ohm_m2": 52.5}, "ground_state": {"method": "r²SCAN", "program": "dft", "energy_above_hull_meV_per_atom": 31, "magnetic_order": "antiferromagnetic"}, "notes_on_the_results": {"notes": ["The plasma frequency is 2.24 eV along a, 1.59 along c and 1.43 along b, with a root mean square of 1.79. On their own k-mesh, these sums have 0.48 states per eV and atom at the Fermi level.", "The resistivity times λ is 29.5 × 10⁻¹⁶ Ω m² along a, 44.6 along c and 52.5 along b, with a harmonic mean of 39.8.", "The remaining notes are on the crystal's structure and ground state.", "In its magnetic order, a distortion strains the crystal by up to 0.5% and shifts atoms by up to 0.06 Å, which is averaged out in the structure that is given."]}, "run_times": {"this_property": ["r²SCAN single point with band energies, 8 runs (12 atoms, 480 k-points, spin-polarised): from 33 s (bands at 84 k-points) to 81 s (bands at 848 k-points) on 16 vCPUs (AMD EPYC), summing to 7.5 min.", "BoltzTraP2, band interpolation and Boltzmann transport, 4 runs (12 atoms, 16 bands): from 4 s (84 irreducible k-points) to 20 s (1,696 irreducible k-points) on 4 vCPUs (AMD EPYC), summing to 35 s.", "Together these used 2.0 vCPU-hours."]}}